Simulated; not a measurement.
{"formula": "LaAu2Zn", "space_group": "Pnma", "property": "Mössbauer parameters", "of": {"nucleus": "197Au"}, "method": {"name": "r²SCAN", "program": "dft", "known_error": "Those of linear gold(I) were 11 to 38% too small, and those of square-planar gold(III) up to 1.9 mm/s off, most of all where the measured one is near zero."}, "notes": ["Spin–orbit coupling is left out, which can move the gradients at and beside Au. In our tests it moved some heavy elements' by next to nothing, and Bi's in Bi₂Se₃ by over half.", "The line was fitted to shifts from −1.47 to +2.45 mm/s, so one outside that range may be further off."], "values": {"sites": {"Au": {"isomer_shift_mm_per_s": null, "quadrupole_splitting_mm_per_s": -2.19, "Vzz_1e21_V_per_m2": -20.6, "asymmetry": 0.18, "Vzz_axis": "at 44° to its shortest bond (to Zn)"}}}, "structure": {"cell": {"a": 8.093, "b": 7.276, "c": 5.781}, "sites": [["La", "4c", 0.0463, 0.25, 0.1468], ["Au", "8d", 0.1817, 0.0548, 0.5989], ["Zn", "4c", 0.3856, 0.25, 0.8597]], "relaxed_in": "r²SCAN", "starting_structure": "a calculated one from the Open Quantum Materials Database"}, "ground_state": {"method": "r²SCAN", "program": "dft", "energy_above_hull_meV_per_atom": 19, "magnetic_order": "none"}, "notes_on_the_results": {"notes": ["The parameters are for atoms at rest. Velocities are for the γ ray of 77.3 keV. The splitting has the sign of eQVzz, for the ground level's tabulated quadrupole moment Q of +547 mb (Stone, IAEA, INDC(NDS)-0833, 2021).", "At Au the isomer shift comes out as +4.33 mm/s.", "By Löwdin's projections in the DFT code, Au's d orbitals hold 9.66 electrons, and dxy + dx²−y² − (dxz + dyz)/2 − dz² is +0.01, with z along the axis of Vzz. These counts move charge from anions to cations, so they compare only between sites with like neighbours, and to about 0.03 electron. A positive imbalance makes Vzz more positive, but uneven p orbitals, which aren't counted, often outweigh it.", "The isomer shift is against a source in Pt, from the density at the nucleus by a straight line that is fitted to the measured shifts of 12 sites. It misses those by nearly a fifth of their range, so the shift isn't given as a value.", "The remaining notes are on the crystal's structure and ground state.", "The crystal lies 19 meV per atom above another structure of this formula, one built by analogy with a form of PrAu₂Zn, in space group Pnma too but with its atoms arranged differently."]}, "run_times": {"this_property": ["r²SCAN single point with electric field gradients (16 atoms, 588 k-points): 2.8 min on 4 vCPUs (Intel Xeon).", "r²SCAN single point with electric field gradients on a coarser k-mesh as a check (16 atoms, 280 k-points): 66 s on 4 vCPUs (Intel Xeon).", "r²SCAN single point (16 atoms, 280 k-points): 43 s on 16 vCPUs (Intel Xeon).", "Together these used 27 vCPU-minutes."]}}